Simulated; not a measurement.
{"material": "amorphous Zn₅₁In₃₃Mg₁₆ oxide", "nominal_atomic_percent": {"In": 15.24, "Mg": 7.39, "O": 53.81, "Zn": 23.56}, "how_its_cells_were_made": "The learned potential PET-MAD-S 1.6 cooled 6 melts of about 101 atoms (starting temperature 2700 to 3200 K) at 60 to 71 K/ps, with its pressure corrected to DFT's, to 45% of their starting temperature, and then to 300 K in a few ps. VASP, in r²SCAN+rVV10 without spin, then relaxed each glass's atoms and volume at 0 K. Springs kept the hot anions from pairing. So fast a quench leaves more disorder than a real glass has, and the composition may really crystallise or unmix.", "cell": "Number 6 of 6. One cell's values scatter about the glass's.", "atoms_in_the_cell": {"In": 14, "Mg": 8, "O": 52, "Zn": 23}, "structure": {"method": "A learned potential's quench, last relaxed in r²SCAN+rVV10 by our DFT code.", "cubic_cell_side_angstrom": 10.667, "positions_angstrom": {"In": [[7.05, 7.47, 2.37], [3.86, 0.08, 5.05], [1.08, 0.18, 3.09], [6.03, 10.0, 10.64], [7.86, 1.67, 9.92], [10.51, 5.87, 3.39], [8.15, 7.79, 9.62], [1.72, 8.26, 5.27], [7.26, 2.45, 6.63], [5.23, 3.67, 9.06], [2.16, 2.45, 6.16], [2.57, 3.35, 3.0], [9.52, 7.5, 6.58], [0.16, 2.81, 0.76]], "Mg": [[4.45, 1.03, 8.22], [6.29, 7.7, 5.31], [4.22, 9.18, 2.49], [4.96, 5.77, 7.04], [2.58, 4.65, 9.41], [0.01, 2.6, 8.26], [9.92, 4.59, 6.31], [9.93, 0.51, 5.56]], "O": [[9.08, 4.56, 4.49], [7.07, 3.59, 10.12], [0.42, 6.41, 5.35], [6.41, 4.41, 7.49], [10.06, 8.4, 10.16], [10.39, 10.16, 1.61], [9.84, 1.22, 3.71], [9.11, 7.14, 2.37], [9.61, 5.82, 7.81], [6.71, 5.31, 2.3], [6.32, 1.64, 8.33], [3.64, 2.34, 9.46], [3.55, 4.6, 7.71], [4.6, 9.97, 9.07], [4.13, 1.74, 6.41], [8.93, 3.02, 1.52], [5.69, 5.75, 5.2], [7.74, 10.18, 9.43], [3.36, 5.39, 2.5], [5.09, 7.21, 8.3], [0.59, 1.16, 6.94], [0.59, 8.43, 7.29], [4.37, 5.09, 10.43], [4.41, 2.85, 1.97], [1.56, 9.9, 9.53], [0.96, 3.91, 6.87], [0.05, 9.52, 4.72], [8.04, 0.48, 6.07], [4.32, 10.65, 1.07], [7.1, 0.87, 1.12], [8.66, 5.8, 10.26], [3.25, 6.9, 5.71], [9.95, 1.49, 9.85], [1.75, 1.73, 1.56], [8.19, 7.44, 4.97], [7.87, 8.14, 7.64], [2.67, 9.49, 3.69], [5.75, 9.47, 6.11], [5.31, 0.18, 3.63], [2.25, 1.5, 4.28], [3.72, 8.03, 0.79], [6.55, 7.97, 0.35], [0.6, 4.04, 2.63], [1.62, 6.37, 10.01], [1.1, 7.27, 2.46], [2.92, 9.69, 6.59], [5.34, 7.86, 3.47], [0.77, 3.81, 9.73], [3.1, 4.02, 4.93], [8.97, 3.19, 7.5], [6.55, 2.95, 4.74], [7.75, 9.55, 3.09]], "Zn": [[4.14, 6.29, 4.03], [2.44, 6.62, 1.25], [4.79, 7.01, 10.15], [3.18, 9.58, 10.42], [2.22, 5.34, 6.3], [3.44, 1.71, 0.56], [10.44, 10.35, 10.28], [1.37, 10.24, 7.63], [9.53, 3.05, 3.4], [4.85, 3.45, 5.3], [4.41, 8.75, 7.48], [8.68, 0.39, 2.24], [7.91, 4.57, 0.94], [8.04, 4.75, 8.56], [7.15, 4.84, 4.27], [5.65, 1.45, 2.29], [6.89, 10.41, 4.64], [1.05, 7.95, 9.11], [10.5, 5.56, 9.59], [7.22, 9.98, 7.5], [10.48, 8.15, 1.36], [9.27, 8.61, 3.84], [4.98, 4.71, 1.58]]}}, "density": {"method": "The volume that VASP's r²SCAN+rVV10 gave after the learned potential's quench.", "known_error": "It was 4% from the measured density (root mean square) in 45 oxide glasses and dense films.", "g_per_cm3": 5.66}, "thermal_conductivity": {"method": "Calculated by the harmonic theory of Allen and Feldman, in r²SCAN+rVV10 without spin, by our plane-wave PAW DFT code. That relaxed the cell's atoms again at its volume, to 0.003 eV/Å, and found its force constants by perturbation theory, at 500 eV and Γ. They were interpolated to 4×4×4 wavevectors, with the long-ranged forces of the Born charges. A mode's diffusivity sums its couplings to the others by the heat flux, and we gave that sum's delta function a Gaussian's standard deviation of 1.1 meV, which is four spacings of the lower half of the modes. The modes have Bose–Einstein statistics, and the structure is frozen at every temperature. Anharmonicity, the long free paths of sound waves, any electrons' heat and a film's interfaces are left out.", "known_error": "It usually reads low, and it failed its check on films. For about 55 bulk oxide glasses at room temperature, it gave a median 0.8 of the measured value, and 0.65 to 1.1 for eight in ten. About a quarter of those were measured as diffusivities, which we multiplied by our own heat capacities. For 19 oxide and nitride films the median was 0.8 too, but that range was 0.5 to 1.6, and it predicted the changes between one laboratory's films no better than assuming none. In–Zn and In–Ga–Zn oxides read 0.45 to 0.75, and no oxide of Hf or Zr could be checked. Other temperatures are nearly unchecked, and the cold values can be much lower still, as Si₃N₄'s was at 100 K.", "at_300_k_w_per_m_k": 0.788, "along_x_y_and_z_at_300_k_w_per_m_k": [0.822, 0.798, 0.742], "by_temperature_w_per_m_k": {"100 K": 0.445, "150 K": 0.582, "200 K": 0.677, "250 K": 0.743, "300 K": 0.788, "400 K": 0.841, "500 K": 0.87, "600 K": 0.886}}, "dielectric_response": {"method": "Perturbation theory in r²SCAN+rVV10 by our DFT code, on a shifted 2×2×2 mesh, with the ions' part from the harmonic modes at Γ. One soft mode can dominate that part in a cell.", "known_error": "These weren't themselves checked against measurements. In 356 oxide cells both constants were a median 2% above those of a method in VASP, whose static constant erred by about 25% against measured oxides. That one was 1.6 to 1.8 times too high for five of nine films with much La or Zr, and only 0.4 to 0.6 of the four highest measured constants, those of Nb₂O₅, SrTa₂O₆, LaLuO₃ and a bismuth borate.", "electronic_dielectric_constant": 4.16, "static_dielectric_constant": 15.1, "mean_born_charges_e": {"In": 3.11, "Mg": 2.03, "O": -2.06, "Zn": 2.05}}, "run_times": ["r²SCAN+rVV10 relaxation, perturbation theory with a field and Allen–Feldman sums in our DFT code (97 atoms): 686 s on 16 vCPUs (AMD EPYC)."]}